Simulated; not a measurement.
{"formula": "Sr2MgN2", "space_group": "Ibam", "property": "electric field gradients and quadrupole couplings", "method": {"name": "r²SCAN", "program": "dft", "known_error": "In our tests on 74 crystals, 83 quadrupole couplings of various elements lay typically 10% from the measured ones, and within 25% four times in five, though small ones can be far off."}, "notes": ["The gradients are for atoms at rest. Vzz is the tensor's principal value of largest size. A coupling is the size of eQVzz/h, for the isotope's tabulated quadrupole moment Q (Stone, IAEA, INDC(NDS)-0833, 2021).", "The remaining notes are on the crystal's structure and ground state.", "The gap in r²SCAN is typically 20 to 30% too narrow, by our tests."], "structure": {"cell": {"a": 6.058, "b": 10.223, "c": 5.507}, "sites": [["Sr", "8j", 0.1418, 0.35, 0], ["Mg", "4a", 0, 0, 0.25], ["N", "8j", 0.2138, 0.1029, 0]], "relaxed_in": "r²SCAN", "starting_structure": "a calculated one from the Alexandria database"}, "values": {"sites": {"Sr": {"Vzz_1e21_V_per_m2": -12.2, "asymmetry": 0.38, "isotope": "87Sr", "quadrupole_coupling_size_MHz": 89.6, "highest_NQR_line_MHz": 14.8}, "Mg": {"Vzz_1e21_V_per_m2": 1.21, "asymmetry": 0.77, "isotope": "25Mg", "quadrupole_coupling_size_MHz": 5.83, "highest_NQR_line_MHz": 1.6}, "N": {"Vzz_1e21_V_per_m2": -1.94, "asymmetry": 0.28, "Vzz_axis": "along b", "isotope": "14N", "quadrupole_coupling_size_MHz": 0.961, "highest_NQR_line_MHz": 0.789}}}, "ground_state": {"method": "r²SCAN", "program": "dft", "energy_above_hull_meV_per_atom": 70, "magnetic_order": "none"}, "notes_on_the_results": {"notes": ["By Löwdin's projections, N's p orbital along the axis of Vzz holds 1.53 electrons, and the two across it 1.47 each on average. These counts move charge from anions to cations, so they compare only between sites with like neighbours, and to about 0.03 electron. In our tests an imbalance of under 0.2 electron followed the gradient poorly."]}, "run_times": {"this_property": ["r²SCAN single point with electric field gradients (10 atoms, 240 k-points): 9 s on 4 vCPUs (AMD EPYC).", "r²SCAN single point (10 atoms, 240 k-points): 9 s on 4 vCPUs (AMD EPYC).", "Together these used 72 vCPU-seconds."]}}